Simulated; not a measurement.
{"formula": "ZrTiSe3", "space_group": "C2/m", "property": "relaxed structure and formation energy", "method": {"name": "r²SCAN", "program": "dft", "known_error": "On compounds other than oxides and halides in our tests, it missed measured formation enthalpies by 0.06 eV per atom and volumes by 1.6% on average. Its competing phases and elements may have used any of our builds. Put on one zero, their energies agreed within 0.13 meV per atom in nine of ten, but about one magnetic run in fifty ended in another state."}, "notes": ["A learned potential took the relaxation's first steps, and DFT finished it. No distortion of lower symmetry was looked for, except any that an order of spins or orbitals brings, so the crystal may be unstable against one.", "The hull is built from a list of measured and predicted phases of these elements, in the same method. Most of those were relaxed by a learned potential and then loosely by DFT, which in a few left the potential's cell as it was.", "In our tests the cohesive energies of 22 transition metals missed by 0.4 eV per atom on average, and a compound carries its elements' errors in proportion.", "The states at the Fermi level are averaged over about 0.1 eV.", "A label such as Se1 counts that element's sites, in the structure's order.", "Our list of phases has no other structure of this formula, so none was compared.", "Without a U, r²SCAN can turn an insulating sulfide or selenide with moments into a metal, as r²SCAN did GaV₄S₈ in our tests, though most such metals had no gap in HSE06 either.", "r²SCAN can give a metal moments that are too large, or that the real one lacks, and can choose the wrong order."], "structure": {"cell": {"a": 6.501, "b": 11.341, "c": 6.45, "beta": 110}, "sites": [["Zr", "4g", 0, 0.1634, 0], ["Ti", "4h", 0, 0.3326, 0.5], ["Se", "4i", 0.2615, 0, 0.2549], ["Se", "8j", 0.2476, 0.1646, 0.7416]], "relaxed_in": "r²SCAN", "before_relaxation": {"source": "a calculated one from the Alexandria database", "space_group": "C2/m", "cell": {"a": 6.438, "b": 11.224, "c": 6.424, "beta": 110}, "sites": [["Zr", "4g", 0, 0.1675, 0], ["Ti", "4h", 0, 0.3294, 0.5], ["Se", "4i", 0.2653, 0, 0.2565], ["Se", "8j", 0.2463, 0.1577, 0.7362]]}}, "values": {"formation_energy_eV_per_atom": -1.414, "energy_above_hull_meV_per_atom": 70, "cohesive_energy_eV_per_atom": 5.0, "band_gap_eV": 0.0, "states_at_fermi_level_per_eV_per_atom": 0.43, "unenhanced_sommerfeld_coefficient_mJ_per_K2_per_mol_of_atoms": 1.01, "density_g_per_cm3": 5.59, "volume_Å3_per_atom": 22.34, "magnetic_order": "antiferromagnetic", "kind_of_order_is_decided_in_this_method": true, "net_moment_μB_per_formula_unit": 0.0, "dimensions_of_bonding": 3, "is_polar": false, "nearest_neighbours_Å": {"Ti–Se": 2.61, "Zr–Se": 2.67}, "neighbours": {"Zr": "6 Se (2 at 2.67, 2 at 2.68 and 2 at 2.72 Å) [ZrSe₆ octahedron]", "Ti": "6 Se (2 at 2.61, 2 at 2.62 and 2 at 2.63 Å) [TiSe₆ octahedron, angles 87 to 93°]", "Se1": "2 Ti at 2.61 Å and 2 Zr at 2.67 Å", "Se2": "2 Ti at 2.62 and 2.63 Å and 2 Zr at 2.68 and 2.72 Å"}, "shortest_distances_of_other_pairs_Å": {"Zr–Zr": 3.71, "Zr–Ti": 3.71, "Ti–Ti": 3.75}, "lowest_mixture_of_other_formulas": [{"formula": "Ti3Se4", "space_group": "P6_3/m", "share_of_atoms": 0.467, "formation_energy_eV_per_atom": -1.366, "structure_is_from": "the Materials Project"}, {"formula": "Zr2Se3", "space_group": "Cc", "share_of_atoms": 0.333, "formation_energy_eV_per_atom": -1.59, "structure_is_by_analogy": true}, {"formula": "ZrSe2", "space_group": "P-3m1", "share_of_atoms": 0.2, "formation_energy_eV_per_atom": -1.577, "structure_is_from": "the Materials Project"}], "energy_above_that_mixture_meV_per_atom": 70}, "notes_on_the_results": {"notes": ["Through its 6 Se, Zr shares edges with 3 Zr and 4 Ti, and corners with 4 Ti. Through its 6 Se, Ti shares edges with 4 Zr and 3 Ti, and corners with 4 Zr.", "The formation energy is relative to ω-Zr (lower in r²SCAN than its usual form), ω-Ti (lower in r²SCAN than its usual form) and trigonal Se."]}, "run_times": {"relaxation_and_ground_state": ["The learned potential PET-MAD, first guess at the structure, which DFT may not use (10 atoms): 15 s on 4 vCPUs (AMD EPYC).", "r²SCAN single point, 2 runs (10 atoms): 11 s (6×6×6 k-mesh, light settings) and 13 s (40 k-points, spin-polarised) on 4 vCPUs (Intel Xeon).", "r²SCAN single point, 16 runs (spin-polarised): from 10 s (10 atoms, 6×6×6 k-mesh, light settings) to 2.3 min (20 atoms, 240 k-points) on 16 vCPUs, summing to 11 min.", "r²SCAN relaxation, 3 runs (spin-polarised): from 33 s (10 atoms, 192 k-points, 8 steps) to 88 s (20 atoms, 100 k-points, 10 steps) on 16 vCPUs, summing to 2.7 min.", "r²SCAN single point with band energies (10 atoms, 480 k-points, bands at 282 k-points, spin-polarised): 64 s on 16 vCPUs (AMD EPYC).", "Together these used 3.9 vCPU-hours."]}}